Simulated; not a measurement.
{"material": "amorphous SiO₂/largely crystalline HfO₂ with an oxide layer of 50% Sr and 50% Ta", "family": "dipole layers between amorphous silica and largely crystalline hafnia", "design": {"dopant": "Ta", "codopant": "Sr", "share": 50}, "added_cations_1e14_per_cm2": {"Sr": 3.63, "Ta": 3.63}, "method": "Learned potentials made this structure. NEP89 quenched the two films, and PET-MAD relaxed them, and then, with every mass set to 25 u, melted the middle of the stack at 5000 K, held it at 3200 K for 4.5 ps, cooled it to 1400 K in 9 ps and then to 100 K, and relaxed it. r²SCAN at 500 eV (PAW, Γ point, dipole correction) then relaxed it for up to 12 steps, towards 0.12 eV/Å. Atoms tagged 0 stayed where the potentials put them, and those tagged 2 moved as one body. The undoped stacks' and crystalline oxides' values were calculated beforehand in the DFT code, with the same PAW files. A threshold shift is the vacuum step of a blank, which is the same stack with a layer of HfO₂, less this stack's.", "check_against_measurements": "This method missed its check: for six elements, differences between mean shifts were 0.32 V off, where 0.25 was allowed and predicting no change gives 0.44. That supports a large change's direction, and not its size. The other quantities are unchecked. Measured with Sr alone, in other stacks: the most negative of five caps of unknown dose (Kirsch et al., Applied Physics Letters, 2008), whose shifts were 0.25 to 0.6 V in size (Sivasubramani et al., VLSI Symposium 2007).", "limits": "There is no silicon channel, gate metal or fixed charge, and the layer was put at the interface by hand. The potentials have no explicit long-range electrostatics. PET-MAD's energies favour large dipoles more than r²SCAN's do, so it probably exaggerates differences between layers. The slab's free faces can set its gap. The melt's height is fixed by an assumed volume for each oxide, which the added thickness mostly repeats.", "note": "This is one small glass. Its step scatters from glass to glass by 0.6 to 1.2 V, depending on the layer, so only the mean of many is a prediction. A state's shares are as the DFT code divides it among the atoms, and another division would give other shares.", "zero_of_the_shifts": "The blank only adds HfO₂ to HfO₂, which should shift nothing, yet its vacuum step lies 0.26 ± 0.05 V from that of the stack with no layer, for an unknown cause. So the zero of these shifts is unsure by about that much, and those from the blank were mostly more negative than the measured ones.", "threshold_shift_of_all_cells_V": {"mean": -0.627, "standard_error": 0.074, "cells": 128, "mean_from_the_stack_with_no_layer": -0.362}, "r2SCAN": {"vacuum_step_hafnia_less_silica_eV": -1.058, "slab_gap_eV": 4.229, "highest_filled_state_shares": {"O": 0.95, "Si": 0.0, "Hf": 0.05, "Ta": 0.0, "Sr": 0.0}, "lowest_empty_state_shares": {"O": 0.36, "Si": 0.0, "Hf": 0.23, "Ta": 0.41, "Sr": 0.01}, "threshold_shift_V": -0.535, "largest_force_left_eV_per_angstrom": 0.076, "dopants": {"Sr": {"effective_coordination_number": 5.75, "oxygen_bond_angstrom": 2.57, "share_of_its_oxygens_on_Si": 0.38, "share_of_its_oxygens_on_Hf": 0.57}, "Ta": {"effective_coordination_number": 4.86, "oxygen_bond_angstrom": 1.93, "share_of_its_oxygens_on_Si": 0.15, "share_of_its_oxygens_on_Hf": 0.75}}, "Si_O_Si_bridges": 44, "oxygens_on_one_Si": 8, "O_O_bonds": 0}, "structure_from_the_learned_potentials": {"cell_angstrom": [10.5, 10.5, 29.0], "elements": "O O O Si O Si O Si O O O Si Si O Si O Si O O Si O O O Si Si O O O Si Si O Si O Si O Si O Si O Si O O Si O Si O O O O Si O O O O O O O O O O Si O Si O Si O O O O O Si O O O O O Hf O Hf Hf Hf Hf O O O O Hf O O Hf O O Hf O O Hf O O Hf O O O Hf O O O O Hf O Hf Hf O O O Hf O Hf O Hf O Hf O O Hf O O O O O O O O O O Hf Hf O Hf O Hf O O Hf O Ta O Ta Sr Sr O Ta O O O O O Ta O O Sr O O Sr O O O", "tags": "0001011001011100000101101101110001101010100110110100101011000011010100011111211122112121222222122211211121212212221112121112222121121121221221121111111111111111111111", "positions_angstrom": [[5.747, 2.725, 7.405], [1.735, 3.892, 5.436], [0.318, 4.396, 7.583], [6.088, 3.281, 8.898], [6.294, 5.914, 7.265], [5.39, 1.731, 11.375], [2.268, 3.736, 9.364], [0.259, 4.372, 5.955], [9.318, 0.576, 5.174], [8.395, 7.096, 12.142], [5.131, 6.697, 5.169], [0.889, 8.785, 11.382], [1.162, 4.856, 8.921], [8.873, 1.167, 12.464], [8.843, 1.992, 5.835], [10.344, 5.91, 5.552], [7.461, 5.685, 8.367], [9.013, 8.357, 5.814], [1.593, 8.544, 7.538], [6.239, 9.515, 10.669], [6.5, 4.325, 5.214], [5.836, 9.107, 9.17], [2.938, 5.131, 11.364], [5.953, 2.95, 5.816], [1.821, 7.833, 8.937], [6.032, 8.095, 11.478], [3.918, 0.04, 8.401], [0.441, 5.227, 10.36], [1.376, 5.663, 11.659], [4.327, 8.995, 8.66], [9.634, 3.344, 5.345], [9.035, 6.769, 6.016], [1.346, 0.962, 8.207], [3.534, 3.928, 10.388], [6.19, 1.909, 12.727], [6.416, 5.857, 5.636], [1.975, 9.862, 11.766], [2.049, 9.017, 6.056], [6.231, 2.107, 10.002], [10.226, 0.905, 8.238], [7.211, 6.486, 9.738], [4.352, 7.884, 7.508], [3.193, 3.701, 6.164], [1.914, 6.263, 8.608], [7.023, 6.773, 11.3], [0.735, 9.336, 5.198], [3.219, 8.332, 9.673], [6.506, 5.594, 12.272], [9.304, 1.963, 7.404], [0.065, 4.512, 14.349], [8.743, 6.346, 7.589], [9.842, 10.011, 7.511], [3.969, 2.586, 11.238], [4.4, 3.028, 5.251], [7.72, 10.046, 10.65], [3.531, 5.275, 6.645], [4.877, 4.256, 9.484], [5.135, 0.066, 11.271], [7.236, 1.981, 5.5], [2.794, 10.474, 6.163], [9.833, 9.723, 5.911], [7.792, 6.409, 5.061], [9.091, 0.208, 11.171], [0.21, 5.642, 15.497], [3.943, 6.858, 6.271], [9.796, 0.878, 9.837], [7.516, 4.09, 8.684], [0.605, 8.332, 9.843], [2.828, 7.73, 5.458], [3.059, 2.506, 7.286], [2.815, 0.906, 7.516], [6.951, 9.719, 13.842], [0.246, 0.398, 19.355], [4.595, 8.734, 15.321], [10.411, 2.355, 17.772], [0.8, 4.981, 12.963], [0.489, 5.548, 23.509], [5.561, 0.604, 18.98], [9.51, 6.776, 16.712], [0.361, 2.37, 19.7], [2.24, 8.212, 22.404], [7.488, 5.549, 23.509], [4.776, 6.797, 17.902], [8.19, 10.402, 18.807], [7.49, 6.801, 21.925], [2.67, 8.387, 17.319], [9.238, 8.212, 22.407], [6.477, 2.441, 15.417], [7.487, 4.077, 22.121], [5.736, 2.961, 22.411], [0.488, 9.327, 22.121], [9.237, 4.401, 23.936], [7.49, 0.296, 23.515], [7.486, 1.55, 21.933], [9.186, 0.7, 15.372], [0.489, 0.295, 23.515], [5.743, 9.649, 23.936], [2.238, 4.398, 23.938], [5.079, 6.272, 19.781], [6.548, 5.112, 19.245], [7.491, 9.33, 22.118], [10.112, 8.84, 17.588], [7.856, 8.403, 19.088], [6.688, 10.38, 16.346], [5.733, 1.593, 23.887], [2.2, 9.635, 14.399], [2.237, 6.841, 23.876], [0.201, 6.582, 19.83], [5.738, 6.844, 23.878], [3.987, 5.548, 23.507], [5.752, 1.461, 16.956], [3.985, 4.075, 22.118], [9.236, 9.647, 23.939], [9.24, 1.591, 23.887], [1.501, 9.479, 18.772], [8.377, 5.037, 16.858], [7.473, 1.088, 14.14], [2.236, 1.588, 23.889], [6.647, 8.564, 15.441], [5.736, 4.403, 23.933], [7.258, 1.444, 19.78], [7.266, 2.612, 18.137], [5.652, 2.666, 20.387], [2.236, 2.958, 22.414], [0.488, 6.8, 21.923], [3.989, 6.801, 21.923], [2.241, 9.646, 23.934], [3.009, 0.185, 19.3], [9.241, 6.842, 23.881], [10.341, 4.584, 19.55], [3.948, 0.923, 16.059], [0.488, 1.548, 21.932], [1.788, 8.018, 20.094], [8.904, 6.507, 18.794], [9.236, 2.96, 22.412], [8.385, 4.405, 18.715], [3.985, 1.549, 21.931], [5.741, 8.212, 22.404], [8.918, 2.686, 20.24], [3.991, 0.296, 23.514], [3.993, 9.328, 22.12], [9.427, 8.192, 20.352], [9.801, 0.379, 17.235], [0.488, 4.075, 22.121], [7.854, 6.094, 13.717], [7.56, 7.89, 17.174], [2.856, 6.374, 17.7], [3.77, 8.684, 12.711], [0.572, 0.811, 13.606], [8.66, 7.417, 14.881], [3.086, 9.748, 15.956], [3.116, 5.619, 19.392], [2.317, 2.726, 20.196], [6.062, 8.015, 20.105], [8.919, 4.566, 13.955], [0.894, 6.51, 17.887], [4.023, 1.733, 19.682], [0.652, 3.058, 14.663], [9.979, 9.483, 11.83], [2.094, 2.801, 16.561], [1.439, 7.289, 11.971], [1.389, 0.172, 16.84], [5.833, 4.88, 16.537], [6.316, 6.488, 14.78], [3.183, 5.073, 16.48], [4.179, 2.645, 18.055]]}, "structure_after_r2SCAN": {"cell_angstrom": [10.5, 10.5, 29.0], "elements": "O O O Si O Si O Si O O O Si Si O Si O Si O O Si O O O Si Si O O O Si Si O Si O Si O Si O Si O Si O O Si O Si O O O O Si O O O O O O O O O O Si O Si O Si O O O O O Si O O O O O Hf O Hf Hf Hf Hf O O O O Hf O O Hf O O Hf O O Hf O O Hf O O O Hf O O O O Hf O Hf Hf O O O Hf O Hf O Hf O Hf O O Hf O O O O O O O O O O Hf Hf O Hf O Hf O O Hf O Ta O Ta Sr Sr O Ta O O O O O Ta O O Sr O O Sr O O O", "tags": "0001011001011100000101101101110001101010100110110100101011000011010100011111211122112121222222122211211121212212221112121112222121121121221221121111111111111111111111", "positions_angstrom": [[5.747, 2.725, 7.405], [1.735, 3.892, 5.436], [0.318, 4.396, 7.583], [6.093, 3.278, 8.897], [6.294, 5.914, 7.265], [5.393, 1.716, 11.366], [2.28, 3.726, 9.358], [0.259, 4.372, 5.955], [9.318, 0.576, 5.174], [8.442, 7.075, 12.064], [5.131, 6.697, 5.169], [0.851, 8.737, 11.36], [1.173, 4.845, 8.912], [8.903, 1.156, 12.459], [8.843, 1.992, 5.835], [10.344, 5.91, 5.552], [7.461, 5.685, 8.367], [9.013, 8.357, 5.814], [1.593, 8.544, 7.538], [6.234, 9.517, 10.667], [6.5, 4.325, 5.214], [5.837, 9.108, 9.165], [2.967, 5.168, 11.313], [5.953, 2.95, 5.816], [1.824, 7.816, 8.926], [6.047, 8.092, 11.468], [3.918, 0.04, 8.401], [0.441, 5.206, 10.339], [1.388, 5.629, 11.629], [4.328, 8.995, 8.658], [9.634, 3.344, 5.345], [9.035, 6.769, 6.016], [1.346, 0.962, 8.207], [3.552, 3.935, 10.372], [6.198, 1.851, 12.719], [6.416, 5.857, 5.636], [1.956, 9.8, 11.721], [2.049, 9.017, 6.056], [6.232, 2.099, 9.994], [10.226, 0.905, 8.238], [7.199, 6.52, 9.703], [4.352, 7.884, 7.508], [3.193, 3.701, 6.164], [1.927, 6.249, 8.592], [7.041, 6.775, 11.27], [0.735, 9.336, 5.198], [3.221, 8.316, 9.667], [6.549, 5.567, 12.207], [9.304, 1.963, 7.404], [0.12, 4.418, 14.282], [8.743, 6.346, 7.589], [9.842, 10.011, 7.511], [3.988, 2.602, 11.236], [4.4, 3.028, 5.251], [7.703, 10.079, 10.642], [3.531, 5.275, 6.645], [4.887, 4.258, 9.465], [5.109, 0.058, 11.241], [7.236, 1.981, 5.5], [2.794, 10.474, 6.163], [9.833, 9.723, 5.911], [7.792, 6.409, 5.061], [9.089, 0.205, 11.161], [0.299, 5.572, 15.399], [3.943, 6.858, 6.271], [9.799, 0.872, 9.831], [7.516, 4.09, 8.684], [0.587, 8.281, 9.822], [2.828, 7.73, 5.458], [3.059, 2.506, 7.286], [2.815, 0.906, 7.516], [7.044, 9.636, 13.748], [0.352, 0.247, 19.237], [4.665, 8.641, 15.194], [10.457, 2.232, 17.697], [0.893, 4.862, 12.913], [0.591, 5.337, 23.409], [5.66, 0.443, 18.875], [9.605, 6.694, 16.617], [0.453, 2.21, 19.619], [2.342, 8.001, 22.304], [7.59, 5.338, 23.409], [4.876, 6.685, 17.802], [8.284, 10.234, 18.715], [7.592, 6.59, 21.825], [2.771, 8.265, 17.208], [9.34, 8.001, 22.307], [6.538, 2.385, 15.383], [7.589, 3.866, 22.021], [5.837, 2.75, 22.311], [0.59, 9.116, 22.021], [9.339, 4.19, 23.836], [7.592, 0.085, 23.415], [7.588, 1.339, 21.833], [9.237, 0.603, 15.316], [0.59, 0.084, 23.415], [5.845, 9.438, 23.836], [2.34, 4.188, 23.838], [5.184, 6.094, 19.657], [6.646, 4.948, 19.072], [7.593, 9.119, 22.018], [10.206, 8.698, 17.467], [7.953, 8.228, 19.0], [6.746, 10.302, 16.226], [5.835, 1.382, 23.787], [2.242, 9.508, 14.318], [2.338, 6.63, 23.776], [0.296, 6.405, 19.734], [5.84, 6.633, 23.779], [4.089, 5.337, 23.407], [5.812, 1.362, 16.892], [4.087, 3.864, 22.019], [9.338, 9.436, 23.839], [9.342, 1.38, 23.787], [1.588, 9.302, 18.674], [8.482, 4.909, 16.718], [7.513, 1.008, 14.118], [2.338, 1.378, 23.79], [6.712, 8.484, 15.344], [5.838, 4.192, 23.833], [7.365, 1.28, 19.688], [7.389, 2.442, 18.043], [5.753, 2.48, 20.286], [2.338, 2.747, 22.314], [0.59, 6.589, 21.824], [4.09, 6.59, 21.823], [2.343, 9.435, 23.834], [3.111, -0.007, 19.184], [9.343, 6.631, 23.781], [10.439, 4.416, 19.433], [4.022, 0.818, 15.95], [0.59, 1.337, 21.832], [1.894, 7.845, 19.996], [9.001, 6.348, 18.671], [9.338, 2.75, 22.312], [8.504, 4.234, 18.549], [4.087, 1.338, 21.832], [5.843, 8.001, 22.304], [9.019, 2.506, 20.156], [4.092, 0.085, 23.414], [4.095, 9.117, 22.02], [9.534, 8.015, 20.248], [9.87, 0.253, 17.17], [0.59, 3.864, 22.022], [7.947, 6.038, 13.636], [7.642, 7.783, 17.072], [2.961, 6.251, 17.59], [3.744, 8.546, 12.635], [0.6, 0.709, 13.592], [8.758, 7.352, 14.775], [3.147, 9.651, 15.857], [3.23, 5.444, 19.259], [2.418, 2.537, 20.11], [6.173, 7.824, 20.007], [8.992, 4.484, 13.852], [0.999, 6.397, 17.802], [4.116, 1.543, 19.603], [0.68, 2.962, 14.625], [9.954, 9.455, 11.798], [2.166, 2.692, 16.488], [1.386, 7.245, 11.968], [1.462, 0.061, 16.739], [5.923, 4.768, 16.399], [6.407, 6.412, 14.697], [3.266, 4.956, 16.359], [4.255, 2.488, 17.986]]}, "run_times": ["melt and quench of 2 cells with the learned potential PET-MAD, 64 runs (166 atoms): 3,141 to 6,192 s each on 4 vCPUs (AMD EPYC).", "r²SCAN relaxation, 128 runs (166 atoms): 117 to 1,399 s each on 16 vCPUs (AMD EPYC, Intel Xeon).", "HSE06 single point, 4 runs (166 atoms): 472 to 750 s each on 16 vCPUs (AMD EPYC, Intel Xeon)."]}